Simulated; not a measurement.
{"formula": "AuAlTe2", "space_group": "Ibam", "property": "point defect", "of": {"defect": "Sb on Te's site"}, "method": {"name": "HSE06 supercell at one k-point, with the atoms held where r²SCAN+rVV10 left them after a search in PBEsol, and corrected for its size", "program": "VASP 6.6.1, with our DFT code for the band gap and the permittivities, and pydefect 0.10.1 for the correction"}, "notes": ["Charges from +1 to −1 were calculated, in a supercell of 48 atoms whose images lie 11.9 Å apart. There, at one mean-value k-point, away from Γ, VASP relaxed nine defect structures with PBEsol, and then, with r²SCAN+rVV10, the best at each charge that the defect held. A relaxation stops, often at its first step in the second functional, once it is predicted to gain under 4 meV more in the first or 8 meV in the second, and that gain is counted. One that runs out of steps may have up to 50 meV left. The size correction (after Kumagai and Oba) uses a static permittivity of 7.5 to 11.1 by axis.", "Only the nearest neighbours are listed, so longer bonds may be left out.", "The remaining notes are on the crystal's structure and ground state.", "Without spin–orbit coupling, a narrow gap in r²SCAN+rVV10 of a compound of Sb, Te, Hg or Tl can be too wide as well as too narrow."], "caution": "Some of these results are doubtful; see the notes after them.", "values": {"host_band_gap_eV": 1.4, "stable_charges": [1, 0, -1], "transition_levels": [{"charges": "+1/0", "above_valence_band_eV": 0.04, "below_conduction_band_eV": 1.37}, {"charges": "0/-1", "above_valence_band_eV": 0.07, "below_conduction_band_eV": 1.33}]}, "structure": {"cell": {"a": 7.119, "b": 9.928, "c": 6.623}, "sites": [["Au", "4c", 0, 0, 0], ["Al", "4b", 0.5, 0, 0.25], ["Te", "8j", 0.2004, 0.3496, 0]], "relaxed_in": "r²SCAN+rVV10", "starting_structure": "a calculated one from the Open Quantum Materials Database"}, "ground_state": {"method": "r²SCAN+rVV10", "program": "our DFT code", "energy_above_hull_meV_per_atom": 7, "magnetic_order": "none"}, "notes_on_the_results": {"notes": ["VASP then ran HSE06 on three of the defect's structures and on the perfect cell, with the atoms held. Those are the states that were stable in r²SCAN or might become so, and the hybrid hasn't tested any other charge. The valence-band top is the perfect cell's highest level, moved by r²SCAN's step from its k-point to the true top, and the gap of 1.4 eV is HSE06's by our DFT code. These values leave out spin–orbit coupling, which narrows the ground state's gap by 0.08 eV.", "As the Fermi level rises through the gap, the defect's charge goes from +1 to 0, then −1. (+1/0) lies 0.04 eV above the valence-band top and 1.37 eV below the conduction-band bottom. (0/−1) lies 0.07 eV above the valence-band top and 1.33 eV below the conduction-band bottom.", "Counting from the valence-band top, the study from r²SCAN+rVV10's energies, in the same gap, has (+1/0) at 0.14 eV; (0/−1) at 0.25 eV.", "At a charge of −1, it has 2 Au at 2.58 to 2.61 Å and 2 Al at 2.63 Å, where Te had 1 Au at 2.60 Å and 2 Al at 2.65 Å, and one Au atom has moved 1.4 Å towards the defect's site. At a charge of 0, with one unpaired electron and 48% of the atoms' spin on one Sb, it has 2 Au at 2.63 to 3.03 Å and 2 Al at 2.67 to 2.87 Å, where Te had 1 Au at 2.60 Å and 2 Al at 2.65 Å, and lies 0.5 Å off the site, and one Au atom has moved 1.1 Å off its site. At a charge of +1, it has 2 Au at 2.61 to 2.89 Å and 1 Al at 2.71 Å, where Te had 1 Au at 2.60 Å and 2 Al at 2.65 Å (of which 1 Al is now 3.19 Å away), and lies 0.8 Å off the site, and one Au atom has moved 1.2 Å off its site.", "The charge 0 is stable by only 0.02 eV, which is within this method's error, so it may not be stable at all. The level (+1/0) lies so near the valence-band top that the charge +1 may not be stable.", "The remaining notes are on the crystal's structure and ground state.", "Learned potentials relaxed some other structures of this formula and put them higher, and DFT didn't calculate them, so one may still be lower."], "on_the_method": {"known_error": "Only two deep acceptors' levels were checked, which were 0.06 and 0.13 eV deeper than measured."}}, "run_times": {"this_property": ["Our DFT code, r²SCAN single point, 2 runs (8 atoms): 8 s (48 k-points) and 13 s (192 k-points) on 4 vCPUs (AMD EPYC).", "Our DFT code, r²SCAN single point with band energies, 2 runs (8 atoms, 48 k-points): 8 s (bands at 4 k-points) and 14 s (bands at 70 k-points) on 4 vCPUs (AMD EPYC).", "Our DFT code, HSE06 single point (8 atoms, 4×4×4 k-mesh): 38 s on 16 vCPUs (AMD EPYC).", "Our DFT code, r²SCAN single point with band energies (8 atoms, 75 k-points, bands at 4 k-points): 8 s on 4 vCPUs (AMD EPYC).", "Our DFT code, r²SCAN DFPT Γ-point phonons, permittivity and Born charges with their ground state (8 atoms, 5×5×5 k-mesh, 7×7×7 k-mesh for the density and further k-points of its own for the field's response): 79 s on 16 vCPUs (AMD EPYC).", "pydefect, finite-size charge corrections, 11 runs: 2 to 6 s each on 4 vCPUs, summing to 30 s.", "Its runs, timed or not, include those on the perfect crystal, and the semilocal search for the defect's structures."]}}